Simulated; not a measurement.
{"formula": "VSnSb", "space_group": "Fddd", "property": "relaxed structure and formation energy", "method": {"name": "r²SCAN", "program": "dft", "known_error": "On magnetic metals in our tests, it missed measured formation enthalpies by 0.08 eV per atom and volumes by 2% on average. Its competing phases and elements may have used any of our builds. Put on one zero, their energies agreed within 0.13 meV per atom in nine of ten, but about one magnetic run in fifty ended in another state."}, "notes": ["A learned potential took the relaxation's first steps, and DFT finished it. No distortion of lower symmetry was looked for, except any that an order of spins or orbitals brings, so the crystal may be unstable against one.", "The values with spin–orbit coupling rest on a further run, with no atom moved and the spins started along c. All the others leave it out.", "The hull is built from a list of measured and predicted phases of these elements, in the same method. Most of those were relaxed by a learned potential and then loosely by DFT, which in a few left the potential's cell as it was.", "In our tests the cohesive energies of 22 transition metals missed by 0.4 eV per atom on average, and a compound carries its elements' errors in proportion.", "The states at the Fermi level are averaged over about 0.1 eV.", "The formation energy is relative to bcc V, grey Sn and rhombohedral Sb.", "r²SCAN puts grey tin, the reference for Sn, about 0.1 eV per atom too far below white tin, the metal (against the real difference in Mehl et al., arXiv:2010.07168). So a metal's formation energy can be about 0.1 eV too high for each Sn atom, as our fit to measured intermetallics also finds, with a wide scatter. That changes its energy above the hull only where elemental Sn is a competing phase."], "caution": "Some of these results are doubtful; see the notes after them.", "values": {"formation_energy_eV_per_atom": -0.045, "energy_above_hull_meV_per_atom": 138, "cohesive_energy_eV_per_atom": 3.54, "band_gap_eV": 0.0, "states_at_fermi_level_per_eV_per_atom": 0.43, "unenhanced_sommerfeld_coefficient_mJ_per_K2_per_mol_of_atoms": 1.02, "density_g_per_cm3": 7.92, "volume_Å3_per_atom": 20.36, "magnetic_order": "antiferromagnetic", "kind_of_order_is_decided_in_this_method": true, "net_moment_μB_per_formula_unit": 0.0, "formation_energy_with_spin_orbit_eV_per_atom": -0.042, "band_gap_with_spin_orbit_eV": 0.0, "states_at_fermi_level_with_spin_orbit_per_eV_per_atom": 0.43, "dimensions_of_bonding": 3, "is_polar": false, "nearest_neighbours_Å": {"V–V": 2.77, "V–Sb": 2.78, "V–Sn": 2.88}, "neighbours": {"V": "2 V at 2.77 Å, 4 Sb (2 at 2.78 and 2 at 2.80 Å) and 4 Sn (2 at 2.88 and 2 at 2.92 Å)", "Sn": "4 V (2 at 2.88 and 2 at 2.92 Å), 3 Sn (1 at 2.92 and 2 at 3.22 Å) and 8 Sb (2 at 3.51, 4 at 3.52 and 2 at 3.53 Å)", "Sb": "4 V (2 at 2.78 and 2 at 2.80 Å), 3 Sb (1 at 3.13 and 2 at 3.24 Å) and 8 Sn (2 at 3.51, 4 at 3.52 and 2 at 3.53 Å)"}, "lowest_mixture_of_other_formulas": [{"formula": "VSb", "space_group": "Cmcm", "share_of_atoms": 0.667, "formation_energy_eV_per_atom": -0.275, "structure_is_from": "the Materials Project"}, {"formula": "Sn", "share_of_atoms": 0.333}], "energy_above_that_mixture_meV_per_atom": 138}, "structure": {"origin_choice": 2, "cell": {"a": 5.58, "b": 9.558, "c": 18.32}, "sites": [["V", "16g", 0.125, 0.125, 0.2517], ["Sn", "16g", 0.125, 0.125, 0.5452], ["Sb", "16f", 0.125, 0.289, 0.125]], "relaxed_in": "r²SCAN", "before_relaxation": {"source": "a calculated one from the Open Quantum Materials Database", "space_group": "Fddd", "origin_choice": 2, "cell": {"a": 5.556, "b": 9.548, "c": 18.339}, "sites": [["V", "16g", 0.125, 0.125, 0.2515], ["Sn", "16g", 0.125, 0.125, 0.5451], ["Sb", "16f", 0.125, 0.2897, 0.125]]}}, "notes_on_the_results": {"notes": ["Another structure of this formula, one from OQMD in space group Fddd too but with its atoms arranged differently, lies 47 meV per atom below the crystal. That structure has a formation energy of −0.092 eV per atom and 20.3 Å³ per atom, and is listed with 12 atoms in its primitive cell. On its own mesh of k-points, that structure's gap is zero in r²SCAN (a full calculation may find another magnetic order, and a gap that differs by about 1 eV).", "Only some starts reach its moments, and DFT often gives such a metal moments that the real one lacks, so this one's may not be real."]}, "run_times": {"relaxation_and_ground_state": ["The learned potential PET-OMat, first guess at the structure, which DFT may not use (12 atoms): 10 s on 4 vCPUs (AMD EPYC).", "r²SCAN single point, 10 runs (12 atoms): from 15 s (128 k-points, light settings) to 84 s (135 k-points, spin-polarised, light settings) on 4 vCPUs (Intel Xeon), summing to 6.2 min.", "r²SCAN single point, 8 runs: from 16 s (12 atoms, 384 k-points) to 54 s (12 atoms, 384 k-points, spin-polarised) on 16 vCPUs (Intel Xeon), summing to 4.2 min.", "r²SCAN relaxation, 4 runs (12 atoms, 189 k-points, 5 steps): from 11 s to 45 s (spin-polarised) on 16 vCPUs, summing to 1.9 min.", "r²SCAN single point with band energies (12 atoms, 384 k-points, bands at 161 k-points, spin-polarised): 70 s on 16 vCPUs (Intel Xeon).", "r²SCAN single point with density of states (12 atoms, 81 k-points, 648-point k-mesh for the density of states, spin-polarised): 63 s on 16 vCPUs (Intel Xeon).", "r²SCAN+SOC single point with density of states (12 atoms, 81 k-points, 648-point k-mesh for the density of states): 2.5 min on 16 vCPUs (Intel Xeon).", "Together these used 3.3 vCPU-hours."]}}